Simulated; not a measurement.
{"formula": "Fe3Al", "space_group": "I4/mmm", "property": "magnetic ground state among collinear orders", "method": {"name": "r²SCAN", "program": "dft", "known_error": "On metals of V to Ni other than oxides and halides in our tests, it told rightly whether a magnet has a net moment or is an antiferromagnet in 82 of 96, made strong magnets' net moments 14% too large on average, and gave moments to 13 of 22 that have no magnetic order. Its competing phases and elements may have used any of our builds. Put on one zero, their energies agreed within 0.13 meV per atom in nine of ten, but about one magnetic run in fifty ended in another state."}, "notes": ["The moments are spins alone, and a site's is that within a sphere whose radius is about 0.4 of its atom's shortest bond.", "A label such as Fe1 counts that element's sites, in the structure's order.", "Moments that are too large can reverse the polarisation's sign, as they do in iron.", "r²SCAN puts the magnetic metals Cr, Fe and Co too low in energy beside many of their compounds, so one that has been made can seem unstable, most of all where that element is among its competing phases.", "In our tests r²SCAN made most magnetic metals' net moments too large, a few by over half. A weak moment can be several times too large, and even a large one may not be real."], "caution": "Some of these results are doubtful; see the notes after them.", "values": {"magnetic_order": "ferromagnetic", "kind_of_order_is_decided_in_this_method": true, "net_moment_μB_per_formula_unit": 7.39, "magnetisation_T": 1.78, "site_moments_μB": {"Fe1": 2.64, "Fe2": 2.63, "Al": -0.12}, "spin_polarisation_at_fermi_level_percent": -34, "list_of_orders": [{"order": "parallel spins", "energy_meV_per_magnetic_atom": 0}, {"order": "spins opposed in 1/4 of the Fe1–Fe2 pairs at 2.52 Å, half of the Fe2–Fe2 pairs at 2.75 Å and none at 3.20 Å", "energy_meV_per_magnetic_atom": 102}, {"order": "spins opposed in 1/4 of the Fe1–Fe2 pairs at 2.52 Å, half of the Fe2–Fe2 pairs at 2.75 Å and half at 3.20 Å", "energy_meV_per_magnetic_atom": 150}, {"order": "spins opposed in all of the Fe1–Fe2 pairs at 2.52 Å, none of the Fe2–Fe2 pairs at 2.75 Å and none at 3.20 Å", "energy_meV_per_magnetic_atom": 426}]}, "measured": ["Measured on Fe3Al (Fm-3m): saturation magnetisation 1.1 T (293 K).", "Measured on Fe3Al (phase not stated): saturation magnetisation 1.4 T (13 wt% Al).", "Measured on Fe3Al (Fm-3m): saturation moment per atom 1.3 μB."], "structure": {"cell": {"a": 3.896, "c": 6.393}, "sites": [["Fe", "2a", 0, 0, 0], ["Fe", "4d", 0, 0.5, 0.25], ["Al", "2b", 0, 0, 0.5]], "relaxed_in": "r²SCAN", "starting_structure": "a calculated one from the Open Quantum Materials Database"}, "ground_state": {"method": "r²SCAN", "program": "dft", "energy_above_hull_meV_per_atom": 30}, "notes_on_the_results": {"notes": ["By their coarse meshes of k-points, the list's energies can be several meV off.", "The polarisation is averaged over about 0.1 eV, and is negative since it favours the minority spin.", "The crystal lies 30 meV per atom above another structure of this formula, one from our own calculations in space group R-3m.", "This is the lowest state found from 16 collinear starts. The list's distances and energies, per Fe, are from rougher runs with fewer k-points, on the structure relaxed from parallel spins. One opposed order ends in a cell of another shape, which differs from this one by a strain of up to 26%, and lies 103 meV per Fe above this state. That isn't a coupling of the spins. An order that turns over less often, as with two layers up and two down, or unevenly, as with one spin in four, lies closer to parallel spins, at +86 meV per Fe with the full k-points, but isn't counted as the best other state. The list leaves out further states, from +180 up."]}}